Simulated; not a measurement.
{"material": "amorphous SiO₂/largely crystalline HfO₂ with an oxide layer of 75% Ti and 25% W", "family": "dipole layers between amorphous silica and largely crystalline hafnia", "design": {"dopant": "W", "codopant": "Ti", "share": 75}, "added_cations_1e14_per_cm2": {"Ti": 5.44, "W": 1.81}, "method": "Learned potentials made this structure. NEP89 quenched the two films, and PET-MAD relaxed them, and then, with every mass set to 25 u, melted the middle of the stack at 5000 K, held it at 3200 K for 4.5 ps, cooled it to 1400 K in 9 ps and then to 100 K, and relaxed it. r²SCAN at 500 eV (PAW, Γ point, dipole correction) then relaxed it for up to 12 steps, towards 0.12 eV/Å. Atoms tagged 0 stayed where the potentials put them, and those tagged 2 moved as one body. The undoped stacks' and crystalline oxides' values were calculated beforehand in the DFT code, with the same PAW files. A threshold shift is the vacuum step of a blank, which is the same stack with a layer of HfO₂, less this stack's.", "check_against_measurements": "This method missed its check: for six elements, differences between mean shifts were 0.32 V off, where 0.25 was allowed and predicting no change gives 0.44. That supports a large change's direction, and not its size. The other quantities are unchecked. Measured with Ti alone, in other stacks: about +0.25 V for 1 nm of its oxide (Maeng et al., Applied Physics Letters 96, 082905, 2010). No measured shift was compared for W.", "limits": "There is no silicon channel, gate metal or fixed charge, and the layer was put at the interface by hand. The potentials have no explicit long-range electrostatics. PET-MAD's energies favour large dipoles more than r²SCAN's do, so it probably exaggerates differences between layers. The slab's free faces can set its gap. The melt's height is fixed by an assumed volume for each oxide, which the added thickness mostly repeats.", "note": "This is one small glass. Its step scatters from glass to glass by 0.6 to 1.2 V, depending on the layer, so only the mean of many is a prediction. A state's shares are as the DFT code divides it among the atoms, and another division would give other shares.", "zero_of_the_shifts": "The blank only adds HfO₂ to HfO₂, which should shift nothing, yet its vacuum step lies 0.26 ± 0.05 V from that of the stack with no layer, for an unknown cause. So the zero of these shifts is unsure by about that much, and those from the blank were mostly more negative than the measured ones. This layer's mean shift is negative from the blank and positive from the stack with no layer, so the calculation doesn't show which way it moves a threshold.", "threshold_shift_of_all_cells_V": {"mean": -0.244, "standard_error": 0.078, "cells": 125, "mean_from_the_stack_with_no_layer": 0.011}, "r2SCAN": {"vacuum_step_hafnia_less_silica_eV": -1.451, "slab_gap_eV": 3.088, "highest_filled_state_shares": {"O": 0.95, "Si": 0.0, "Hf": 0.04, "Ti": 0.0, "W": 0.0}, "lowest_empty_state_shares": {"O": 0.28, "Si": 0.0, "Hf": 0.06, "Ti": 0.47, "W": 0.19}, "threshold_shift_V": -0.141, "largest_force_left_eV_per_angstrom": 0.083, "dopants": {"Ti": {"effective_coordination_number": 4.09, "oxygen_bond_angstrom": 1.845, "share_of_its_oxygens_on_Si": 0.46, "share_of_its_oxygens_on_Hf": 0.42}, "W": {"effective_coordination_number": 4.39, "oxygen_bond_angstrom": 1.811, "share_of_its_oxygens_on_Si": 0.11, "share_of_its_oxygens_on_Hf": 0.78}}, "Si_O_Si_bridges": 41, "oxygens_on_one_Si": 14, "O_O_bonds": 0}, "structure_from_the_learned_potentials": {"cell_angstrom": [10.5, 10.5, 29.0], "elements": "O O O Si O Si O Si O O O Si Si O Si O Si O O Si O O O Si Si O O O Si Si O Si O Si O Si O Si O Si O O Si O Si O O O O Si O O O O O O O O O O Si O Si O Si O O O O O Si O O O O O Hf O Hf Hf Hf Hf O O O O Hf O O Hf O O Hf O O Hf O O Hf O O O Hf O O O O Hf O Hf Hf O O O Hf O Hf O Hf O Hf O O Hf O O O O O O O O O O Hf Hf O Hf O Hf O O Hf O O Ti O Ti O O O O O O Ti O O Ti O W O O O Ti Ti O O O W O", "tags": "00010110010111000001011011011100011010101001101101001010110000110101000111112111221121212222221222112111212122122211121211122221211211212212211211111111111111111111111111", "positions_angstrom": [[5.747, 2.725, 7.464], [1.735, 3.892, 5.495], [0.318, 4.396, 7.642], [6.255, 3.073, 8.954], [6.294, 5.914, 7.324], [3.772, 4.472, 10.453], [2.436, 4.235, 9.54], [0.259, 4.372, 6.014], [9.318, 0.576, 5.233], [6.155, 5.346, 12.325], [5.131, 6.697, 5.228], [0.165, 8.252, 11.663], [1.032, 4.895, 9.021], [8.581, 1.369, 12.024], [8.843, 1.992, 5.894], [10.344, 5.91, 5.611], [7.461, 5.685, 8.426], [9.013, 8.357, 5.873], [1.593, 8.544, 7.597], [6.304, 9.269, 10.992], [6.5, 4.325, 5.273], [5.591, 9.034, 9.571], [9.813, 9.574, 12.045], [5.953, 2.95, 5.875], [1.61, 7.971, 9.088], [6.125, 7.828, 11.733], [3.918, 0.04, 8.46], [8.581, 4.293, 11.92], [9.335, 6.966, 15.177], [4.211, 8.965, 8.791], [9.634, 3.344, 5.404], [9.035, 6.769, 6.075], [1.346, 0.962, 8.266], [9.946, 5.142, 11.669], [3.352, 4.098, 11.99], [6.416, 5.857, 5.694], [1.467, 6.412, 8.834], [2.049, 9.017, 6.115], [6.983, 2.044, 9.966], [10.226, 0.905, 8.297], [7.048, 6.324, 9.86], [4.352, 7.884, 7.567], [3.193, 3.701, 6.223], [10.404, 4.752, 10.163], [5.934, 6.366, 11.064], [0.735, 9.336, 5.257], [3.016, 8.424, 9.742], [4.45, 5.979, 10.482], [9.304, 1.963, 7.463], [5.677, 0.939, 13.2], [8.743, 6.346, 7.648], [9.842, 10.011, 7.57], [9.918, 6.791, 11.841], [4.4, 3.028, 5.31], [7.784, 9.72, 10.56], [3.531, 5.275, 6.704], [4.963, 3.594, 9.783], [2.161, 6.69, 16.421], [7.236, 1.981, 5.558], [2.794, 10.474, 6.222], [9.833, 9.723, 5.97], [7.792, 6.409, 5.12], [9.018, 0.109, 11.084], [5.98, 2.4, 12.504], [3.943, 6.858, 6.33], [9.818, 0.797, 9.855], [7.516, 4.09, 8.743], [0.081, 7.848, 14.67], [2.828, 7.73, 5.517], [3.059, 2.506, 7.345], [2.815, 0.906, 7.575], [5.69, 10.344, 12.007], [3.627, 8.165, 18.09], [0.53, 8.867, 18.369], [6.865, 3.648, 17.403], [0.279, 1.036, 18.411], [0.45, 5.533, 23.45], [0.974, 3.449, 17.358], [7.316, 1.96, 15.785], [4.024, 1.735, 19.614], [2.201, 8.197, 22.345], [7.449, 5.534, 23.45], [0.597, 4.654, 12.724], [1.528, 8.422, 12.546], [7.45, 6.786, 21.866], [2.545, 0.349, 20.002], [9.199, 8.197, 22.348], [5.562, 2.988, 20.276], [7.447, 4.062, 22.062], [5.696, 2.946, 22.352], [0.448, 9.312, 22.062], [9.198, 4.386, 23.877], [7.45, 0.281, 23.456], [7.447, 1.535, 21.874], [8.336, 5.524, 18.89], [0.449, 0.28, 23.456], [5.704, 9.634, 23.877], [2.199, 4.384, 23.879], [5.087, 3.971, 16.674], [9.235, 3.74, 20.295], [7.452, 9.314, 22.059], [5.526, 0.239, 20.116], [7.182, 7.023, 19.645], [4.311, 0.721, 14.026], [5.694, 1.578, 23.828], [2.646, 3.136, 20.25], [2.197, 6.826, 23.817], [0.647, 10.07, 19.917], [5.699, 6.829, 23.82], [3.948, 5.533, 23.448], [3.861, 4.766, 19.709], [3.946, 4.06, 22.06], [9.197, 9.632, 23.88], [9.2, 1.576, 23.828], [4.043, 9.353, 19.675], [7.099, 3.735, 14.741], [3.988, 0.208, 15.942], [2.196, 1.574, 23.83], [10.14, 5.574, 19.976], [5.696, 4.388, 23.874], [1.774, 7.361, 18.456], [5.549, 8.104, 20.273], [3.17, 8.822, 15.295], [2.197, 2.943, 22.355], [0.449, 6.785, 21.864], [3.949, 6.786, 21.864], [2.201, 9.631, 23.875], [5.932, 5.385, 19.811], [9.201, 6.827, 23.822], [8.626, 7.976, 16.318], [2.174, 5.81, 19.769], [0.449, 1.533, 21.873], [9.509, 1.892, 15.977], [2.169, 8.432, 20.26], [9.197, 2.945, 22.354], [4.392, 7.234, 16.481], [3.946, 1.534, 21.872], [5.702, 8.197, 22.346], [5.292, 5.691, 15.282], [3.951, 0.281, 23.455], [3.954, 9.313, 22.061], [7.718, 1.757, 19.087], [7.336, 3.799, 19.411], [0.449, 4.06, 22.062], [9.193, 7.383, 20.272], [6.709, 5.33, 14.062], [2.153, 4.192, 15.146], [1.89, 7.922, 14.25], [8.041, 6.565, 14.287], [10.009, 5.547, 15.621], [5.249, 1.993, 16.094], [1.976, 1.001, 16.062], [4.039, 3.231, 18.197], [9.211, 10.334, 20.404], [7.504, 0.4, 20.128], [0.358, 5.881, 18.112], [2.703, 6.401, 13.72], [2.27, 4.69, 13.367], [7.525, 9.108, 18.814], [7.222, 8.891, 17.041], [6.928, 0.826, 14.257], [4.192, 5.572, 17.676], [5.556, 9.1, 16.111], [7.518, 2.729, 11.595], [1.069, 5.157, 16.418], [7.547, 0.128, 16.741], [6.272, 7.299, 17.598], [0.442, 8.443, 10.074], [0.565, 1.796, 16.871], [4.096, 0.294, 17.989]]}, "structure_after_r2SCAN": {"cell_angstrom": [10.5, 10.5, 29.0], "elements": "O O O Si O Si O Si O O O Si Si O Si O Si O O Si O O O Si Si O O O Si Si O Si O Si O Si O Si O Si O O Si O Si O O O O Si O O O O O O O O O O Si O Si O Si O O O O O Si O O O O O Hf O Hf Hf Hf Hf O O O O Hf O O Hf O O Hf O O Hf O O Hf O O O Hf O O O O Hf O Hf Hf O O O Hf O Hf O Hf O Hf O O Hf O O O O O O O O O O Hf Hf O Hf O Hf O O Hf O O Ti O Ti O O O O O O Ti O O Ti O W O O O Ti Ti O O O W O", "tags": "00010110010111000001011011011100011010101001101101001010110000110101000111112111221121212222221222112111212122122211121211122221211211212212211211111111111111111111111111", "positions_angstrom": [[5.747, 2.725, 7.464], [1.735, 3.892, 5.495], [0.318, 4.396, 7.642], [6.282, 3.049, 8.948], [6.294, 5.914, 7.324], [3.78, 4.399, 10.419], [2.427, 4.18, 9.531], [0.259, 4.372, 6.014], [9.318, 0.576, 5.233], [6.189, 5.213, 12.24], [5.131, 6.697, 5.228], [0.186, 8.195, 11.637], [1.049, 4.888, 9.01], [8.591, 1.32, 12.023], [8.843, 1.992, 5.894], [10.344, 5.91, 5.611], [7.461, 5.685, 8.426], [9.013, 8.357, 5.873], [1.593, 8.544, 7.597], [6.32, 9.192, 10.948], [6.5, 4.325, 5.273], [5.644, 9.002, 9.505], [9.898, 9.552, 12.04], [5.953, 2.95, 5.875], [1.644, 7.952, 9.08], [6.088, 7.769, 11.711], [3.918, 0.04, 8.46], [8.605, 4.254, 11.926], [9.401, 6.716, 15.071], [4.23, 8.969, 8.78], [9.634, 3.344, 5.404], [9.035, 6.769, 6.075], [1.346, 0.962, 8.266], [9.951, 5.123, 11.644], [3.403, 3.931, 11.934], [6.416, 5.857, 5.694], [1.555, 6.387, 8.826], [2.049, 9.017, 6.115], [7.021, 2.026, 9.96], [10.226, 0.905, 8.297], [7.039, 6.316, 9.852], [4.352, 7.884, 7.567], [3.193, 3.701, 6.223], [10.395, 4.774, 10.127], [5.922, 6.299, 11.053], [0.735, 9.336, 5.257], [3.04, 8.432, 9.741], [4.432, 5.915, 10.477], [9.304, 1.963, 7.463], [5.657, 0.826, 13.118], [8.743, 6.346, 7.648], [9.842, 10.011, 7.57], [9.884, 6.766, 11.816], [4.4, 3.028, 5.31], [7.83, 9.623, 10.606], [3.531, 5.275, 6.704], [4.977, 3.541, 9.759], [2.194, 6.416, 16.268], [7.236, 1.981, 5.558], [2.794, 10.474, 6.222], [9.833, 9.723, 5.97], [7.792, 6.409, 5.12], [9.049, 0.058, 11.092], [5.962, 2.315, 12.477], [3.943, 6.858, 6.33], [9.818, 0.769, 9.854], [7.516, 4.09, 8.743], [0.136, 7.607, 14.558], [2.828, 7.73, 5.517], [3.059, 2.506, 7.345], [2.815, 0.906, 7.575], [5.648, 10.306, 11.868], [3.694, 7.825, 17.945], [0.607, 8.553, 18.225], [6.913, 3.324, 17.244], [0.372, 0.742, 18.33], [0.509, 5.11, 23.289], [1.057, 3.164, 17.227], [7.4, 1.705, 15.686], [4.086, 1.365, 19.455], [2.26, 7.774, 22.184], [7.508, 5.111, 23.289], [0.637, 4.645, 12.66], [1.581, 8.256, 12.474], [7.509, 6.363, 21.706], [2.618, -0.025, 19.869], [9.258, 7.774, 22.187], [5.628, 2.6, 20.126], [7.506, 3.639, 21.902], [5.755, 2.523, 22.191], [0.507, 8.889, 21.902], [9.256, 3.963, 23.716], [7.509, -0.142, 23.295], [7.506, 1.112, 21.714], [8.404, 5.132, 18.725], [0.508, -0.143, 23.296], [5.763, 9.211, 23.717], [2.258, 3.961, 23.719], [5.108, 3.659, 16.556], [9.297, 3.357, 20.137], [7.511, 8.892, 21.898], [5.591, -0.143, 19.985], [7.236, 6.63, 19.454], [4.289, 0.561, 13.925], [5.753, 1.155, 23.668], [2.696, 2.759, 20.102], [2.256, 6.403, 23.657], [0.717, 9.728, 19.788], [5.758, 6.406, 23.659], [4.007, 5.11, 23.287], [3.887, 4.411, 19.592], [4.004, 3.637, 21.899], [9.256, 9.209, 23.72], [9.26, 1.153, 23.668], [4.122, 8.978, 19.545], [7.311, 3.465, 14.568], [4.047, -0.069, 15.819], [2.255, 1.151, 23.67], [10.209, 5.19, 19.821], [5.755, 3.965, 23.713], [1.834, 7.036, 18.322], [5.61, 7.7, 20.116], [3.222, 8.571, 15.201], [2.256, 2.52, 22.194], [0.508, 6.362, 21.704], [4.008, 6.363, 21.704], [2.26, 9.208, 23.715], [5.993, 4.998, 19.638], [9.26, 6.404, 23.661], [8.733, 7.67, 16.26], [2.17, 5.429, 19.626], [0.508, 1.11, 21.712], [9.583, 1.596, 15.89], [2.241, 8.052, 20.113], [9.256, 2.522, 22.193], [4.451, 6.913, 16.335], [4.005, 1.112, 21.712], [5.761, 7.774, 22.185], [5.394, 5.357, 15.171], [4.01, -0.142, 23.295], [4.012, 8.89, 21.901], [7.767, 1.38, 18.902], [7.396, 3.414, 19.26], [0.508, 3.637, 21.902], [9.25, 7.001, 20.105], [6.822, 5.063, 13.962], [2.224, 3.944, 15.014], [1.953, 7.698, 14.159], [8.094, 6.36, 14.182], [10.061, 5.279, 15.466], [5.324, 1.709, 15.979], [2.042, 0.715, 15.962], [4.091, 2.911, 18.082], [9.265, 9.966, 20.261], [7.562, 0.018, 19.96], [0.394, 5.587, 17.942], [2.843, 6.212, 13.648], [2.318, 4.526, 13.282], [7.536, 8.79, 18.665], [7.275, 8.586, 16.891], [6.922, 0.627, 14.137], [4.202, 5.263, 17.54], [5.601, 8.79, 15.983], [7.523, 2.683, 11.613], [1.114, 4.884, 16.286], [7.632, -0.202, 16.534], [6.352, 6.952, 17.415], [0.447, 8.388, 10.046], [0.639, 1.502, 16.782], [4.174, -0.035, 17.855]]}, "run_times": ["melt and quench of 2 cells with the learned potential PET-MAD, 64 runs (170 atoms): 3,708 to 6,446 s each on 4 vCPUs (AMD EPYC).", "r²SCAN relaxation, 128 runs (170 atoms): 111 to 1,023 s each on 16 vCPUs (AMD EPYC, Intel Xeon).", "HSE06 single point, 4 runs (170 atoms): 633 to 946 s each on 16 vCPUs (AMD EPYC, Intel Xeon)."]}